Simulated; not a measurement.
{"what": "The least recoil energy that knocks Sb off a surface, as in sputtering and in the ion step of plasma atomic layer etching", "surface": "bare GaSb(110)", "kick": "It's given to the Sb atom, along the outward normal.", "series": "Other records change the material, its ending, the modifier, its coverage, the kicked atoms or the angle.", "method": "Born–Oppenheimer molecular dynamics in plane-wave PAW DFT, with r²SCAN in VASP, a cutoff of 400 eV and no dipole correction. It has a shifted 2×2 mesh, Gaussian smearing of 0.08 eV, whose free energy it follows, and the PAW files Ga_d and Sb.", "search": "The kicked atoms are given one common velocity, and the rest start still, at 0 K. Velocity Verlet moves them on VASP's forces, with no thermostat and a time step that keeps each move under about 0.1 Å. As bonds stretch, the electrons are solved again from spin-polarised starts, and a lower state is taken. A trial near the threshold then goes back to about where that state became the lower. The energy that it still gains is added to the outward motion of the kicked atoms and their ligands. A trial ends once the leading atom has turned back, or has come clear, with whatever it carries, by 2.5 Å more than the covalent radii's sum and at least 4 Å, or by 0.8 Å less once it's over the whole slab and pulled by under 0.2 eV/Å. One that does neither in 1.6 ps or 700 steps, or that nears the slab's next image, counts as not leaving. One that is clear counts as leaving if it has energy to spare. That is its kinetic energy along the normal, less the binding that remains and the numerical drift of the total energy, of which a hot molecule, or one with atoms that weren't kicked, is charged only its rise's share. The binding comes from the slab and the fragment calculated apart, each neutral and as it stands. Kicks are tried until one that takes it off and one that doesn't lie within 6%. That assumes that a stronger kick never does less, which can fail where the atom runs into others or can take them with it. Where that seemed likely, a weaker kick was tried too.", "limits": "This is one site and one direction, and counts only the first flight. What leaves is taken to be neutral, and the electrons stay in their lowest state that was found. Their total spin is free to change, which a real flight may be too quick for, and would then cost more. There are no vibrations, which would spread the threshold, and no spin–orbit coupling, which would lower it for a heavy open-shell atom. It isn't the ion energy at which sputtering begins, since an ion passes on only part of its energy, and that has to be turned outwards.", "check_against_measurements": "Three thresholds in r²SCAN were checked against electron-beam damage. A threshold's largest part is the energy to free an atom, which was checked by 24 elements' cohesive energies, without zero-point or spin–orbit terms. In r²SCAN those are a mean of 0.36 eV (6%) off, and the differences between elements 0.51 eV (25%), of which 94% have the right sign. The three thresholds meet the marks that were set beforehand, and those differences miss theirs, of 20%. Neither check has a surface of this sort, so it's unchecked.", "slab": "Ga₃₀Sb₃₀, over 158 Å². The slab was cut from the bulk crystal, with 5 atomic layers and a bare, relaxed back. The lowest 2 are held. Its lattice is r²SCAN+rVV10's, from our DFT code. Its free atoms were relaxed in r²SCAN in VASP, to a largest force of 0.03 eV/Å.", "threshold_in_r²SCAN": {"eV": 7.71, "between_eV": [7.497, 7.927], "found": "as the middle of those two kicks, to within 2.8%", "the_Sb_leaves_just_above_it_as": "Sb", "ratio_to_the_frozen_removal_energy": 1.5}, "the_kicked_atoms": {"about": "In r²SCAN, before the kick. Bonds are judged by distance, up to 1.25 times the covalent radii's sum, but none is counted between a compound's cations, and only one for an H on a non-metal. Bader's charges scatter by about 0.1 e between like atoms.", "kicked_mass_Da": 121.8, "depth_of_the_Sb_under_the_highest_atom_Å": 0.0, "bonds_to_the_rest_Å": {"Sb–Ga": [2.63, 2.63, 2.69]}, "Bader_charges_e": {"the_kicked_Sb": -0.28, "mean_of_the_atoms_that_hold_it": {"Ga": 0.32}}, "the_slab's_gap_on_these_k_points_eV": 1.33}, "frozen_removal_energy": {"about": "The energy to take the kicked atoms far away with every atom frozen, theirs and the slab's, as single points on the r²SCAN structure. The slab and the free atoms are each neutral, and each the lowest that a few starting spins led to. The other methods start from r²SCAN's electronic states, and only rVV10 has long-range dispersion. Nothing relaxes, so it's more than a desorption energy.", "eV": {"r²SCAN": 5.14, "r²SCAN+rVV10": 5.35, "PBEsol": 5.36, "RPBE": 4.39, "HSE06": 5.25}, "the_methods": "agree that it costs energy", "spread_eV": 0.97, "spread_%_of_r²SCAN's": 18.9, "moments_in_r²SCAN_μB": {"free Sb": 3, "the slab that is left": 0.99}}, "trials_in_r²SCAN": [{"kick_eV": 7.497, "outcome": "the Sb turned back", "after_fs": 363, "steps_calculated": 76, "highest_rise_Å": 3.78, "gained_by_changes_of_spin_state_eV": 0.06, "drift_of_the_total_energy_%_of_the_kick": 0.2}, {"kick_eV": 7.927, "outcome": "Sb leaves", "after_fs": 232, "steps_calculated": 56, "highest_rise_Å": 4.31, "kinetic_energy_along_the_normal_eV": 0.65, "binding_that_remains_eV": 0.1, "spare_eV": 0.56, "gained_by_changes_of_spin_state_eV": 0.06, "drift_of_the_total_energy_%_of_the_kick": -0.1}, {"kick_eV": 8.382, "outcome": "Sb leaves", "after_fs": 188, "steps_calculated": 54, "highest_rise_Å": 4.23, "kinetic_energy_along_the_normal_eV": 1.45, "binding_that_remains_eV": 0.11, "spare_eV": 1.35, "gained_by_changes_of_spin_state_eV": 0.07, "drift_of_the_total_energy_%_of_the_kick": 0.0}, {"kick_eV": 9.371, "outcome": "Sb leaves", "after_fs": 157, "steps_calculated": 55, "highest_rise_Å": 4.24, "kinetic_energy_along_the_normal_eV": 2.87, "binding_that_remains_eV": 0.11, "spare_eV": 2.78, "gained_by_changes_of_spin_state_eV": 0.04, "drift_of_the_total_energy_%_of_the_kick": -0.2}], "the_slowest_flight_that_left": {"about": "In r²SCAN, after the kick of 7.927 eV. The rise, the kinetic energy and the pull are along the normal, for the centre of mass of the kicked atoms with any ligands that hung on them, less any that have broken away. Their moment is that within the PAW spheres, which hold only part of it.", "columns": ["fs", "rise_Å", "kinetic_energy_eV", "the_cell's_potential_energy_eV", "pull_back_eV_per_Å", "moment_μB"], "rows": [[15.53, 0.54, 7.23, 0.68, 2.28, 0.0], [32.18, 1.08, 5.76, 2.0, 3.09, 0.0], [47.83, 1.52, 4.38, 3.08, 3.1, 0.0], [69.57, 2.04, 3.07, 3.95, 2.28, 0.46], [95.33, 2.56, 2.01, 4.69, 1.77, 0.68], [125.38, 3.05, 1.42, 5.15, 1.06, 0.88], [159.54, 3.52, 0.98, 5.56, 0.82, 0.95], [207.54, 4.06, 0.7, 6.26, 0.28, 1.06]], "hardest_pull_eV_per_Å": 3.14, "at_a_rise_of_Å": 1.25, "as_Sb_comes_clear": {"angle_from_the_normal_deg": 38, "kinetic_energy_of_its_sideways_motion_eV": 0.39, "kinetic_energy_of_the_slab_eV": 0.62, "largest_move_of_an_atom_of_the_slab_Å": 1.4}}, "least_energy_of_a_particle_that_could_give_the_kick": {"about": "By the kinematics of one elastic head-on collision, from the r²SCAN threshold. They hold only for one direct hit from behind the atom, as by an electron that has crossed a thin foil, and aren't thresholds for a plasma's ions.", "an_ion_eV": {"He": 62.6, "Ne": 15.8, "Ar": 10.4, "Kr": 7.98, "Xe": 7.72}, "an_electron_keV": 325.0}, "tests_of_the_method": {"The frozen removal energy in r²SCAN on a Γ-centred 3×3 mesh": {"eV": 5.1, "difference_eV": -0.04, "difference_%": -0.9}, "The frozen removal energy in r²SCAN with harder or semicore PAW files at 600 eV": {"eV": 5.13, "difference_eV": -0.01, "difference_%": -0.1}}, "structure": {"about": "In Å, with atoms counted from 0.", "cell": [[12.95, 0.0, 0.0], [0.0, 12.209, 0.0], [0.0, 0.0, 23.2]], "symbols": ["Ga", "Ga", "Ga", "Ga", "Ga", "Ga", "Sb", "Sb", "Sb", "Sb", "Sb", "Sb", "Ga", "Ga", "Ga", "Ga", "Ga", "Ga", "Sb", "Sb", "Sb", "Sb", "Sb", "Sb", "Ga", "Ga", "Ga", "Ga", "Ga", "Ga", "Sb", "Sb", "Sb", "Sb", "Sb", "Sb", "Ga", "Ga", "Ga", "Ga", "Ga", "Ga", "Sb", "Sb", "Sb", "Sb", "Sb", "Sb", "Ga", "Ga", "Ga", "Ga", "Ga", "Ga", "Sb", "Sb", "Sb", "Sb", "Sb", "Sb"], "positions": [[8.633, 3.487, 2.758], [8.633, 9.586, 2.758], [0.0, 3.484, 2.759], [0.0, 9.585, 2.756], [4.317, 3.487, 2.758], [4.316, 9.586, 2.758], [10.793, 4.775, 2.002], [10.791, 10.876, 2.0], [2.157, 4.775, 2.002], [2.159, 10.876, 2.0], [6.475, 4.777, 2.0], [6.475, 10.875, 2.001], [10.794, 6.043, 4.356], [10.789, 12.147, 4.35], [2.156, 6.043, 4.356], [2.16, 12.147, 4.35], [6.475, 6.041, 4.355], [6.475, 12.145, 4.352], [0.0, 7.59, 4.443], [0.0, 1.48, 4.437], [4.316, 7.584, 4.438], [4.318, 1.482, 4.436], [8.634, 7.584, 4.438], [8.632, 1.482, 4.436], [0.0, 9.147, 6.598], [0.0, 3.038, 6.593], [4.332, 9.148, 6.594], [4.332, 3.042, 6.594], [8.617, 9.148, 6.595], [8.616, 3.043, 6.594], [2.165, 10.691, 6.605], [2.163, 4.584, 6.607], [6.475, 10.715, 6.619], [6.474, 4.609, 6.619], [10.784, 10.69, 6.604], [10.785, 4.584, 6.606], [2.15, 12.135, 8.862], [2.149, 6.029, 8.862], [6.474, 12.177, 8.88], [6.474, 6.072, 8.88], [10.796, 12.134, 8.862], [10.796, 6.029, 8.862], [4.306, 1.493, 8.761], [4.306, 7.596, 8.761], [8.642, 1.494, 8.762], [8.641, 7.598, 8.763], [-0.002, 1.486, 8.763], [12.948, 7.591, 8.765], [4.326, 3.477, 10.474], [4.325, 9.581, 10.472], [8.622, 3.477, 10.477], [8.621, 9.581, 10.477], [12.949, 3.47, 10.477], [12.948, 9.575, 10.478], [6.472, 4.786, 11.239], [6.47, 10.889, 11.238], [10.787, 4.771, 11.232], [10.785, 10.875, 11.232], [2.162, 4.769, 11.231], [2.162, 10.874, 11.23]], "held_atoms": [0, 1, 2, 3, 4, 5, 6, 7, 8, 9, 10, 11, 12, 13, 14, 15, 16, 17, 18, 19, 20, 21, 22, 23], "kicked_atoms": [54], "direction_of_the_kick": [0, 0, 1], "moves_of_over_0.2_Å_by_the_end_of_the_trial_at_7.927_eV": {"Ga 27": [0.04, -0.09, 0.21], "Ga 29": [-0.04, -0.09, 0.21], "Ga 36": [0.26, 0.23, 0.1], "Ga 39": [0.0, -0.41, 0.34], "Ga 40": [-0.26, 0.23, 0.09], "Sb 42": [0.15, 0.42, 0.51], "Sb 43": [0.13, -0.11, 0.11], "Sb 44": [-0.15, 0.41, 0.51], "Sb 45": [-0.13, -0.11, 0.11], "Ga 48": [0.92, 0.46, 0.95], "Ga 50": [-0.91, 0.47, 0.92], "Sb 54": [0.0, -1.31, 4.31]}}, "run_times": ["r²SCAN relaxation in VASP (60 atoms): 3,110 s on 32 vCPUs (Intel Xeon).", "single point in VASP (r²SCAN), 9 runs (59 to 60 atoms): 167 to 3,165 s each on 32 vCPUs (AMD EPYC, Intel Xeon).", "single points of a free atom or molecule in VASP, in several spin states (r²SCAN), 2 runs (1 atoms): 41 to 469 s each on 16 vCPUs (Intel Xeon).", "a leg of a r²SCAN trajectory in VASP, 16 runs (60 atoms): 1,560 to 5,666 s each on 32 vCPUs (AMD EPYC, Intel Xeon).", "single points in VASP (r²SCAN, r²SCAN+rVV10, PBEsol, RPBE), 2 runs (59 to 60 atoms): 422 to 1,083 s each on 32 vCPUs (AMD EPYC, Intel Xeon).", "single points of a free atom or molecule in VASP, in several spin states (r²SCAN, r²SCAN+rVV10, PBEsol, RPBE) (1 atoms): 41 s on 16 vCPUs (AMD EPYC).", "r²SCAN single point in VASP, with Bader's charges by critic2 (60 atoms): 218 s on 32 vCPUs (AMD EPYC).", "single points in VASP (r²SCAN, HSE06), 2 runs (59 to 60 atoms): 2,823 to 13,610 s each on 32 vCPUs (AMD EPYC).", "single points of a free atom or molecule in VASP, in several spin states (r²SCAN, HSE06) (1 atoms): 44 s on 16 vCPUs (AMD EPYC)."]}